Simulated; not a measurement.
{"formula": "C15H8ClFO2", "space_group": "P-1", "property": "relaxed structure and formation energy", "method": {"name": "r²SCAN+rVV10", "program": "dft", "known_error": "On molecular and organic crystals with hydrogen in our tests, none with a Hubbard U, it put 14 formation energies 0.1 eV per atom below their measured enthalpies, and made volumes 5% too small, on average. Its competing phases and elements may have used any of our builds. Put on one zero, their energies agreed within 0.13 meV per atom in nine of ten, but about one magnetic run in fifty ended in another state."}, "notes": ["The hull is built from a list of measured and predicted phases of these elements, in the same method. Most of those were relaxed by a learned potential and then loosely by DFT, which in a few left the potential's cell as it was.", "The formation energy leaves out zero-point energy, which matters with so much hydrogen.", "The cohesive energy is relative to free atoms, and not to free molecules.", "An organic compound can lie far above the hull and still keep, since its bonds change only over high barriers.", "The groups are judged by their atoms' distances, and leave out bonds to metals.", "A label such as C1 counts that element's sites, in the structure's order.", "The formation energy is relative to graphite, H₂ molecules, O₂ molecules, Cl₂ molecules and F₂ molecules.", "Our list of phases has no other structure of this formula, so none was compared.", "In a crystal of molecules, the gap in r²SCAN+rVV10 was typically 35 to 45% narrower than by G₀W₀ in our tests."], "structure": {"cell": {"a": 7.066, "b": 7.314, "c": 11.457, "alpha": 78.86, "beta": 83.01, "gamma": 77.22}, "sites": [["C", "2i", 0.0204, 0.0435, 0.1978], ["C", "2i", 0.0633, 0.7324, 0.9871], ["C", "2i", 0.1178, 0.864, 0.8901], ["C", "2i", 0.1951, 0.6404, 0.0698], ["C", "2i", 0.2245, 0.1233, 0.6961], ["C", "2i", 0.2355, 0.4592, 0.5932], ["C", "2i", 0.2511, 0.2666, 0.5892], ["C", "2i", 0.2493, 0.5933, 0.4906], ["C", "2i", 0.2844, 0.2159, 0.4762], ["C", "2i", 0.2833, 0.5342, 0.3805], ["C", "2i", 0.3029, 0.3439, 0.3718], ["C", "2i", 0.3062, 0.9044, 0.8762], ["C", "2i", 0.3563, 0.0397, 0.7752], ["C", "2i", 0.3823, 0.68, 0.0566], ["C", "2i", 0.4379, 0.8098, 0.9613], ["H", "2i", 0.0823, 0.2963, 0.0043], ["H", "2i", 0.1529, 0.5375, 0.1444], ["H", "2i", 0.2333, 0.7414, 0.4971], ["H", "2i", 0.2932, 0.6401, 0.3009], ["H", "2i", 0.3288, 0.2931, 0.2874], ["H", "2i", 0.4169, 0.1603, 0.0504], ["H", "2i", 0.4861, 0.6065, 0.121], ["H", "2i", 0.5004, 0.0722, 0.7618], ["O", "2i", 0.0423, 0.0825, 0.7075], ["O", "2i", 0.1852, 0.067, 0.1964], ["Cl", "2i", 0.1966, 0.5362, 0.7298], ["F", "2i", 0.2992, 0.0317, 0.4698]], "relaxed_in": "r²SCAN+rVV10", "before_relaxation": {"source": "a measured one from the Crystallography Open Database", "space_group": "P-1", "cell": {"a": 7.228, "b": 7.467, "c": 11.707, "alpha": 78.61, "beta": 83.98, "gamma": 79.53}, "sites": [["C", "2i", 0.0229, 0.0412, 0.1929], ["C", "2i", 0.061, 0.7348, 0.9867], ["C", "2i", 0.1156, 0.8639, 0.8917], ["C", "2i", 0.1895, 0.6451, 0.0659], ["C", "2i", 0.2199, 0.124, 0.703], ["C", "2i", 0.2386, 0.4509, 0.5992], ["C", "2i", 0.245, 0.2677, 0.5971], ["C", "2i", 0.2536, 0.5833, 0.4942], ["C", "2i", 0.2704, 0.2195, 0.4856], ["C", "2i", 0.2782, 0.5224, 0.391], ["C", "2i", 0.2883, 0.3429, 0.383], ["C", "2i", 0.2989, 0.902, 0.8763], ["C", "2i", 0.3483, 0.0379, 0.7767], ["C", "2i", 0.3718, 0.6805, 0.0519], ["C", "2i", 0.4282, 0.808, 0.9585], ["H", "2i", 0.0616, 0.2903, 0.0038], ["H", "2i", 0.1533, 0.5595, 0.1296], ["H", "2i", 0.2467, 0.7082, 0.4963], ["H", "2i", 0.2886, 0.6085, 0.3224], ["H", "2i", 0.3066, 0.3046, 0.3111], ["H", "2i", 0.4487, 0.1683, 0.05], ["H", "2i", 0.4578, 0.6179, 0.1059], ["H", "2i", 0.4703, 0.0648, 0.7645], ["O", "2i", 0.0372, 0.0878, 0.7164], ["O", "2i", 0.1826, 0.064, 0.1907], ["Cl", "2i", 0.2075, 0.524, 0.731], ["F", "2i", 0.2736, 0.0428, 0.477]]}}, "values": {"formation_energy_eV_per_atom": -0.19, "energy_above_hull_meV_per_atom": 265, "cohesive_energy_eV_per_atom": 5.46, "band_gap_eV": 2.97, "gap_is_direct": false, "least_direct_gap_eV": 3.07, "density_g_per_cm3": 1.62, "volume_Å3_per_atom": 10.45, "magnetic_order": "none", "covalent_groups_of_non_metals_per_formula_unit": {"C15H8ClFO2": 1}, "dimensions_of_bonding": 0, "is_polar": false, "nearest_neighbours_Å": {"C–H": 1.08, "C–O": 1.21, "C–C": 1.34, "C–F": 1.34, "C–Cl": 1.73}, "neighbours": {"C1": "2 O at 1.21 and 1.38 Å and 1 C at 1.45 Å", "C2, C4, C8, C10, C11, C13, C14 and C15": "1 H at 1.08 Å and 2 C at 1.34 to 1.43 Å (C–C–C 118 to 121°)", "C3, C7 and C12": "3 C at 1.39 to 1.47 Å", "C5": "2 C at 1.34 and 1.47 Å and 1 O at 1.37 Å", "C6": "2 C at 1.39 and 1.40 Å (122° apart) and 1 Cl at 1.73 Å", "C9": "1 F at 1.34 Å and 2 C at 1.38 and 1.39 Å", "H1, H2, H3, H4, H5, H6, H7 and H8": "1 C at 1.08 Å", "O1": "2 C at 1.37 and 1.38 Å (123° apart)", "O2": "1 C at 1.21 Å", "Cl": "1 C at 1.73 Å", "F": "1 C at 1.34 Å"}, "lowest_mixture_of_other_formulas": [{"formula": "C", "share_of_atoms": 0.537}, {"formula": "(H3O)Cl", "space_group": "R3m", "share_of_atoms": 0.185, "formation_energy_eV_per_atom": -0.969, "structure_is_from": "the Materials Project"}, {"formula": "(H3O)F", "space_group": "Pnma", "share_of_atoms": 0.185, "formation_energy_eV_per_atom": -1.363, "structure_is_from": "the Materials Project"}, {"formula": "CH4", "space_group": "I-43m", "share_of_atoms": 0.093, "formation_energy_eV_per_atom": -0.258, "structure_is_from": "the Materials Project"}], "energy_above_that_mixture_meV_per_atom": 265}, "measured": ["Measured at an unlisted temperature: a = 7.228 Å, b = 7.467 Å, c = 11.707 Å, α = 78.61°, β = 83.98° and γ = 79.53° (Khalid et al., Acta Crystallographica E, 2006; COD 2211176). The relaxed volume is 7.1% smaller. In the measured cell, the relaxed fractional coordinates put every atom but H within 0.21 Å of its measured place, and every H within 0.33 Å. A measured place of H is often rough, above all where it was found with X-rays, which hardly see H and put it too near the atom that it is bonded to."], "notes_on_the_results": {"notes": ["DFT reaches this structure both by itself and after a learned potential has taken the relaxation's first steps. No distortion of lower symmetry was looked for, except any that an order of spins or orbitals brings, so the crystal may be unstable against one.", "Its volume ends 7% smaller than in the measured structure from which it began. The calculation leaves out thermal and zero-point expansion.", "The strongest bonds, judged by their lengths, form separate C₁₅H₈O₂ClF groups, and the shortest contact between those is H–F at 2.23 Å. Between atoms other than H it is F–F at 2.92 Å.", "No moments survive from a start with parallel spins.", "The band gap is indirect, from the zone-boundary point k = (0.5, 0.5, 0.5) to the zone-boundary point k = (0, 0.5, 0.5). The least direct gap lies at a point near k = (−0.26, 0.44, 0.26). Here k is in the reciprocal axes of the conventional cell."]}, "run_times": {"relaxation_and_ground_state": ["The learned potential PET-MAD, first guess at the structure, which DFT may not use (54 atoms): 47 s on 4 vCPUs (AMD EPYC).", "r²SCAN+rVV10 single point, 2 runs (54 atoms, 18 k-points, spin-polarised): 10 to 15 s each on 16 vCPUs (AMD EPYC).", "r²SCAN+rVV10 relaxation, 3 runs (54 atoms): from 15 s (12 k-points, 12 steps) to 22 s (18 k-points, 13 steps) on 16 vCPUs (AMD EPYC), summing to 54 s.", "r²SCAN+rVV10 single point with band energies, 3 runs (54 atoms, 18 k-points): from 10 s (bands at 30 k-points) to 16 s (bands at 59 k-points) on 16 vCPUs (AMD EPYC), summing to 42 s.", "Together these used 35 vCPU-minutes."]}}